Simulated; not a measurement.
{"formula": "K2Ti(OH)6", "space_group": "R-3", "property": "one free layer's structure and bands, and the energy to peel it off the crystal", "method": {"name": "r²SCAN+rVV10, with HSE06 for the gap that is marked so", "program": "dft", "known_error": "In our tests its exfoliation energies lay within the wide scatter of measurements for three crystals and 35% under the one measurement for a fourth, the gaps of 11 monolayers were on average a fifth narrower than tunnelling spectra give on a substrate (which itself narrows them), and the ionisation energies of three dichalcogenides were within 0.15 eV of the usual values on a substrate, so that with the narrow gaps their affinities came out 0.4 to 0.6 eV too large, while wide-gap BN's ionisation energy was 1.5 eV too small. Those tests were all without HSE06."}, "notes": ["The layer's values leave out spin–orbit coupling.", "The shortest contact between the crystal's layers is H–H.", "The layer was relaxed with about 14 Å of vacuum between its images, keeping its symmetry, and wasn't tested for distortions or unstable vibrations. Its cell is converged to about 0.3% by its stress, with any steps made between relaxations in fixed cells.", "The space group and the ground state are the bulk crystal's, as are the sizes of the errors in the later notes, though their warnings about the method hold for the layer too.", "The remaining notes are on the crystal's structure and ground state.", "In a wide-gap oxide of Ti, V, Nb, Ta, Mo or W, the gap in r²SCAN+rVV10 is typically 0 to 15% below the measured edge of absorption, by our tests."], "caution": "Some of these results are doubtful; see the notes after them.", "values": {"exfoliation_energy_meV_per_Å2": 16.2, "exfoliation_energy_meV_per_atom": 38, "exfoliation_energy_without_relaxing_the_layer_meV_per_Å2": 28.2, "exfoliation_energy_from_a_better_stacking_meV_per_Å2": 26.7, "layer_band_gap_eV": 4.32, "layer_gap_is_direct": true, "layer_valence_top_at": "Γ", "layer_conduction_bottom_at": "Γ", "layer_band_gap_hse06_eV": 5.59, "layer_ionisation_energy_eV": 5.81, "layer_electron_affinity_eV": 1.49, "layer_magnetic_order": "none", "layer_thickness_between_outermost_nuclei_Å": 3.71, "layer_strain_when_freed_percent": -1.2, "layer_spacing_in_the_crystal_Å": 4.7, "shortest_contact_between_layers_Å": 1.98}, "structure": {"free_layer": {"layer_group_in_its_standard_setting": "p-3", "cell": {"a": 6.312, "b": 6.312, "gamma": 120.0}, "columns": ["element", "x", "y", "height_Å"], "atoms": [["K", 0.6667, 0.3333, -0.53], ["K", 0.3333, 0.6667, 0.53], ["Ti", 0.0, 0.0, 0.0], ["O", 0.0498, 0.2783, -1.122], ["O", 0.2286, 0.9502, -1.122], ["O", 0.7217, 0.7714, -1.122], ["O", 0.2783, 0.2286, 1.122], ["O", 0.7714, 0.0498, 1.122], ["O", 0.9502, 0.7217, 1.122], ["H", 0.1426, 0.8433, -1.857], ["H", 0.1567, 0.2993, -1.857], ["H", 0.7007, 0.8574, -1.857], ["H", 0.2993, 0.1426, 1.857], ["H", 0.8433, 0.7007, 1.857], ["H", 0.8574, 0.1567, 1.857]], "relaxed_in": "r²SCAN+rVV10"}, "bulk_crystal": {"cell": {"a": 6.386, "c": 14.092}, "sites": [["K", "6c", 0, 0, 0.3477], ["Ti", "3a", 0, 0, 0], ["O", "18f", -0.0217, 0.2423, 0.0801], ["H", "18f", -0.0034, 0.7679, 0.8529]], "relaxed_in": "r²SCAN+rVV10", "starting_structure": "a guess, made by putting other elements into a known structure and scaling its cell"}}, "ground_state": {"method": "r²SCAN+rVV10", "program": "dft", "energy_above_hull_meV_per_atom": 61, "magnetic_order": "none"}, "notes_on_the_results": {"notes": ["The layer changes its shape when it's freed, with atoms moving by up to 0.9 Å.", "In our tests on Mg(OH)₂ and LiOH, two hydroxides whose layers, like these, form no hydrogen bonds, r²SCAN+rVV10 gave about twice the RPA's exfoliation energy.", "By an estimate from runs of rigid layers, whose atoms were then relaxed, the crystal would gain 10.5 meV/Å² by sliding its layers to another stacking.", "In the search for a better stacking of the layers, at least one stacking formed or broke a bond as its atoms relaxed, and is counted as it was before that.", "Where the edges lie is less sure than the gap, since other valleys may come close.", "In HSE06, by the DFT code, at the same positions and without spin–orbit coupling, the layer's gap is 5.59 eV, direct or nearly so. The crystal's gap in HSE06 is 5.06 eV.", "The lowest empty level lies so near the vacuum's that it may be a diffuse state, which spreads out from the layer's faces. Its depth, and so the gap and the affinity, can depend much on the functional."]}, "run_times": {"this_property": ["r²SCAN+rVV10 single point, 8 runs (15 atoms): from 6 s to 22 s (both of those: 96 k-points) on 4 vCPUs, summing to 1.8 min.", "r²SCAN+rVV10 single point (15 atoms, 96 k-points): 4 s on 16 vCPUs (AMD EPYC).", "r²SCAN+rVV10 relaxation in a fixed cell, 5 runs (15 atoms): from 6 s (96 k-points, 8 steps) to 22 s (16 k-points, cell with vacuum, 9 steps) on 16 vCPUs, summing to 53 s.", "r²SCAN+rVV10 single point with band energies, 2 runs (15 atoms, 16 k-points, cell with vacuum): 5 s (bands at 21 k-points) and 9 s (bands at 20 k-points) on 16 vCPUs.", "HSE06 single point with band energies, 2 runs (15 atoms, bands at 3 k-points): 11 s (9 k-points, cell with vacuum) and 13 s (50 k-points) on 16 vCPUs (AMD EPYC).", "Together these used 33 vCPU-minutes."]}}